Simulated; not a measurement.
{"formula": "LaY2As3", "space_group": "Immm", "property": "orbital make-up of the electronic states", "method": {"name": "r²SCAN+rVV10, with Löwdin's projections of the states", "program": "our DFT code", "known_error": "In our tests on 61 crystals, our DFT code and VASP agreed within 0.05 eV on a centre and 1 point on a share nine times in ten, but another choice of orbitals often changes a share by 10 to 60% of itself, and typically moves a centre by 0.1 eV, or by 0.3 for an early metal's d and 0.7 for a metal's p."}, "notes": ["Our DFT code projects the states on free atoms' orbitals, made orthogonal by Löwdin's method, and our own script averages over energy, so counts and shares are approximate.", "A shell's centre is the mean energy of the middle 80% of its filled states, over all its element's atoms, and its marks are the means around their 10% and 90% points. Its count includes its share of the bonds, so a formally empty shell has one too.", "Energies are from the Fermi level, and states are counted down to −12 eV, or −17 for La 5d, Y 4d, As 4s and As 4p. A shell may have gaps between its marks, so its centre is a mean and needn't be a level. Weight in a distant band can pull a mark far out, and the centre too.", "Densities of states are of both spins, and are converged to about 5%, except beside narrow peaks and in dips. Those at the Fermi level are averaged over about 0.1 eV, so beside a steep edge they take in its tail.", "The rest of the states lies in shells that aren't named, such as most elements' outer s, or in no orbital, as between the atoms. Most metals' empty p shells aren't projected on, so their neighbours' counts and shares take in part of that weight.", "The d shells of La and Y are wide enough to take in part of the neighbours' states, so their weight in the filled states and at the Fermi level can be too high.", "The f shell of La is empty in the free atom, so its count is mixed in from other states, and its weight in the filled states and at the Fermi level depends much on the projection."], "caution": "The crystal's structure or ground state is in some doubt; see the notes after the results.", "structure": {"cell": {"a": 4.189, "b": 5.95, "c": 12.579}, "sites": [["La", "2a", 0, 0, 0], ["Y", "4i", 0, 0, 0.3342], ["As", "2d", 0.5, 0, 0.5], ["As", "4j", 0.5, 0, 0.174]], "relaxed_in": "r²SCAN+rVV10", "starting_structure": "a calculated one from the Alexandria database"}, "values": {"filled_shells": {"La 5d": {"electrons_per_atom": 2.0, "centre_eV": null, "lower_mark_eV": null, "upper_mark_eV": -1.1}, "La 4f": {"electrons_per_atom": 0.2, "centre_eV": -1.44, "lower_mark_eV": -4.6, "upper_mark_eV": -0.5}, "Y 4d": {"electrons_per_atom": 1.9, "centre_eV": null, "lower_mark_eV": null, "upper_mark_eV": -1.1}, "As 4s": {"electrons_per_atom": 1.5, "centre_eV": -10.03, "lower_mark_eV": -10.5, "upper_mark_eV": -9.6}, "As 4p": {"electrons_per_atom": 4.0, "centre_eV": -2.02, "lower_mark_eV": -3.3, "upper_mark_eV": -1.0}}, "states_at_the_fermi_level_per_eV_per_atom": 0.068, "mean_states_per_eV_per_atom_in_ranges_from_the_fermi_level": {"−1.5 to 0 eV": 0.52, "−0.3 to 0 eV": 0.068, "0 to 0.3 eV": 0.063, "0 to 1.5 eV": 0.19}, "shares_at_the_fermi_level_percent": {"As 4p": 47, "Y 4d": 29, "La 5d": 17, "La 4f": 5, "the rest": 2}, "states_at_the_fermi_level_per_eV_per_atom_of_its_element": {"La 5d": 0.07, "La 4f": 0.019, "Y 4d": 0.059, "As 4s": 0.0, "As 4p": 0.064}}, "ground_state": {"method": "r²SCAN+rVV10", "program": "our DFT code", "energy_above_hull_meV_per_atom": 24, "magnetic_order": "none"}, "notes_on_the_results": {"notes": ["Part of La 5d lies far down, among the s bands, which pull its lower mark down to −9.2 eV, and can pull its centre too, which comes out at −2.73 eV, so neither is given as a value.", "Part of Y 4d lies far down, among the s bands, which pull its lower mark down to −8.8 eV, and can pull its centre too, which comes out at −2.55 eV, so neither is given as a value.", "Within 1.5 eV of the Fermi level the density of states, per eV and atom and averaged over about 0.1 eV, is highest (1.42) at the lower end of that range. Within 1.5 eV of the Fermi level it is lowest (0.059) at +0.05 eV.", "The remaining notes are on the crystal's structure and ground state.", "Another structure of this formula, one from OQMD in space group P-3m1, lies 11 meV per atom below the crystal."]}, "run_times": {"this_property": ["Our DFT code, r²SCAN+rVV10 single point with density of states (6 atoms, 9×9×9 k-mesh, 17×17×17 k-mesh for the density of states): 30 s on 16 vCPUs (AMD EPYC)."]}}